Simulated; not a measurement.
{"formula": "Ca2PtAg", "space_group": "P2_1/m", "property": "plasma frequency and Fermi velocity", "method": {"name": "r²SCAN", "program": "The DFT code and BoltzTraP2 26.3.1", "known_error": "In our tests on 28 metals, its plasma frequencies missed the measured ones by 13% in the median and were mostly too high, most of all in the magnets Fe and FeSn, at 1.7 and 2.6 times the measured."}, "notes": ["BoltzTraP2 interpolated the bands from 2134 irreducible k-points. The sums over the Fermi surface are at 300 K, without spin–orbit coupling. The plasma frequency is Drude's, unscreened. All electrons are taken to have one mean free path λ, which isn't calculated. Correlations that make electrons heavier are left out."], "caution": "The crystal's structure or ground state is in some doubt; see the notes after the results.", "structure": {"cell": {"a": 5.857, "b": 4.465, "c": 7.97, "beta": 110.67}, "sites": [["Ca", "2e", 0.2067, 0.25, 0.4368], ["Ca", "2e", 0.234, 0.25, 0.9216], ["Pt", "2e", 0.6452, 0.25, 0.2895], ["Ag", "2e", 0.6636, 0.25, 0.7849]], "relaxed_in": "r²SCAN", "starting_structure": "a calculated one from the Alexandria database"}, "values": {"plasma_frequency_eV": 3.93, "rms_fermi_velocity_1e5_m_per_s": 6.24, "resistivity_times_mean_free_path_1e-16_ohm_m2": 21.3, "lowest_plasma_frequency_eV": 3.28, "highest_plasma_frequency_eV": 4.4, "resistivity_times_mean_free_path_along_best_axis_1e-16_ohm_m2": 17.6, "resistivity_times_mean_free_path_along_worst_axis_1e-16_ohm_m2": 31.0}, "ground_state": {"method": "r²SCAN", "program": "dft", "energy_above_hull_meV_per_atom": 0, "magnetic_order": "none"}, "notes_on_the_results": {"notes": ["The plasma frequency is 4.40 eV along b, 4.03 at 13° from c and 3.28 at 13° from the normal to the bc plane, with a root mean square of 3.93. On their own k-mesh, these sums have 0.37 states per eV and atom at the Fermi level.", "The resistivity times λ is 17.6 × 10⁻¹⁶ Ω m² along b, 19.2 at 12° from c and 31.0 at 12° from the normal to the bc plane, with a harmonic mean of 21.3.", "The remaining notes are on the crystal's structure and ground state.", "Learned potentials relaxed some other structures of this formula and put them higher, and DFT didn't calculate them, so one may still be lower."]}, "run_times": {"this_property": ["r²SCAN single point with band energies, 8 runs (8 atoms, 240 k-points): from 14 s (bands at 117 k-points) to 28 s (bands at 1,067 k-points) on 16 vCPUs (AMD EPYC), summing to 3.0 min.", "BoltzTraP2, band interpolation and Boltzmann transport, 4 runs (8 atoms, 4 bands): from 8 s (117 irreducible k-points) to 32 s (2,134 irreducible k-points) on 4 vCPUs (AMD EPYC), summing to 58 s.", "Together these used 52 vCPU-minutes."]}}